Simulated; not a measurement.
{"formula": "Li2HfO3", "space_group": "C2/c", "property": "band gap", "method": {"name": "HSE06, without phonons or spin–orbit coupling, but for the values that name the coupling", "program": "dft"}, "notes": ["The change that spin–orbit coupling makes to the gap is from HSE06 made self-consistent with it.", "Coordinates of k are in the reciprocal axes of the conventional cell."], "structure": {"cell": {"a": 5.363, "b": 8.967, "c": 5.359, "beta": 112.29}, "sites": [["Li", "4e", 0, 0.2407, 0.25], ["Li", "4e", 0, 0.9249, 0.25], ["Hf", "4e", 0, 0.5913, 0.25], ["O", "4c", 0.25, 0.25, 0], ["O", "8f", 0.2298, 0.4243, 0.5135]], "relaxed_in": "r²SCAN", "starting_structure": "a calculated one from the Materials Cloud three-dimensional crystals database, as copied in the data set Massive Atomic Diversity"}, "values": {"band_gap_eV": 6.02, "gap_type": "indirect", "valence_top_at": "Γ", "conduction_bottom_at": "zone-boundary point k = (0, 1, 0)", "least_direct_gap_eV": 6.1, "least_direct_gap_at": "zone-boundary point k = (0, 1, 0)", "band_gap_with_spin_orbit_eV": 5.99, "least_direct_gap_with_spin_orbit_eV": 6.1}, "ground_state": {"method": "r²SCAN", "program": "dft", "energy_above_hull_meV_per_atom": 0, "band_gap_eV": 4.93, "band_gap_with_spin_orbit_eV": 4.91, "magnetic_order": "none"}, "notes_on_the_results": {"on_the_method": {"known_error": "In our tests on 19 crystals other than halides to which it gave over 6 eV, HSE06 missed the measured gap, mostly an edge of absorption, by 0.65 eV on average, and was usually too narrow."}}, "run_times": {"this_property": ["HSE06 single point with band energies (12 atoms, 60 k-points, bands at 4 k-points): 9 s on 16 vCPUs (AMD EPYC).", "HSE06 single point (12 atoms, 36 k-points): 8 s on 16 vCPUs (Intel Xeon).", "HSE06+SOC single point (12 atoms, 36 k-points): 39 s on 16 vCPUs (Intel Xeon).", "Together these used 15 vCPU-minutes."]}}